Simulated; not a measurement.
{"formula": "AuCrSe2", "space_group": "R-3m", "property": "refractive index and optical absorption", "method": {"name": "r²SCAN by independent particles, moved to HSE06's gap, without excitons, local fields, phonons or spin–orbit coupling", "program": "dft", "known_error": "We have no test on magnets, and in our tests on 54 other crystals with direct gaps over 1.2 eV, it missed the refractive index measured below the gap by 3% on average."}, "notes": ["In a magnet one shift for all transitions is crude, and those within an ion's own shell, which colour many such crystals, are missing. If p, d or f levels of Au form a band edge, spin–orbit coupling mixes them, which can brighten a weak or forbidden transition, though not one that parity forbids, and can shrink the spread between polarisations.", "HSE06 can open a false gap in a magnetic chalcogenide, pnictide or intermetallic compound of V, Cr, Fe, Co or Ni that is really a metal, or make a real gap far too wide: in one of our tests three times the measured one.", "The onsets share the error of HSE06's gap. In our tests on 44 magnetic insulators of 3d metals, HSE06 missed the measured gap, mostly an edge of absorption, by 0.7 eV on average, and was usually too wide.", "The remaining notes are on the crystal's structure and ground state.", "With spin–orbit coupling a gap in r²SCAN is usually too narrow, so it needn't be nearer the real one than the gap without.", "r²SCAN can choose the wrong magnetic order, or give one to a crystal that really has none."], "caution": "Some of these results are doubtful; see the notes after them.", "structure": {"cell": {"a": 3.727, "c": 22.434}, "sites": [["Au", "3a", 0, 0, 0], ["Cr", "3b", 0, 0, 0.5], ["Se", "6c", 0, 0, 0.1076]], "relaxed_in": "r²SCAN", "starting_structure": "a calculated one from the Alexandria database"}, "values": {"refractive_index_at_long_wavelengths": 3.02, "electronic_permittivity": 9.13, "refractive_index_at_589_nm": 3.81, "refractive_index_at_589_nm_by_polarisation": {"across c": 3.86, "along c": 3.71}, "birefringence_at_long_wavelengths": 0.279, "birefringence_at_589_nm": 0.149, "abbe_number": null, "onset_of_direct_absorption_at_1_per_μm_eV": 2.09, "onset_above_band_gap_eV": 0.9, "onset_of_direct_absorption_at_10_per_μm_eV": 2.24, "direct_absorption_at_589_nm_per_μm": 1.6, "efficiency_of_an_ideal_solar_cell_0.5_μm_thick_by_direct_absorption_percent": 10.2}, "ground_state": {"method": "r²SCAN", "program": "dft", "energy_above_hull_meV_per_atom": 0, "magnetic_order": "antiferromagnetic"}, "notes_on_the_results": {"notes": ["Every transition is moved up by 0.63 eV, which makes the least direct gap 2.06 eV, as in HSE06. The band gap in HSE06 is 1.20 eV, and without phonons nothing is absorbed between the two.", "The transition across r²SCAN's least direct gap is weak: its Kane energy 2|p|²/m is 0.61 eV, as a mean over polarisations (0.91 across c and 0.00 along c). That is summed over the 2 transitions within about 0.03 eV of the lowest. The first transition at that point whose mean Kane energy is 1 eV or more lies 0.35 eV higher.", "Some polarisation reaches 1 per μm at 2.09 eV, and at 2.38 eV all of them do, a spread of 0.29 eV. By axis, it is first reached at 2.09 eV across c and 2.38 eV along c.", "Up to 9 eV, the mean ε₂, smoothed, has peaks of 13 at 3.1 eV and 11 at 5.0 eV.", "Light of 589 nm lies above the direct gap, so the index there is the real part of a complex one, which we haven't tested and which can change fast with the wavelength. The mean index rises by 0.2752 from 656 to 486 nm, for an Abbe number of 10.2, which doesn't count, since the crystal absorbs at or near those wavelengths.", "Sunlight (AM1.5G) offers 40.1 mA/cm² above the band gap of 1.20 eV, of which a film 500 nm thick on a mirror, with no reflection at its front, absorbs 12.7 by direct transitions. With only the radiative loss of a perfect absorber with that gap, a film's efficiency would be 10.2%. With so indirect a gap a real film also absorbs with a phonon's help, as silicon does, and could be far more efficient.", "Spin–orbit coupling, which is left out, narrows the band gap by an estimated 0.20 eV, and may move the onsets by as much. The absorption at 589 nm could then be much stronger.", "The remaining notes are on the crystal's structure and ground state.", "Without a U, the gap in r²SCAN of a compound with moments on an open d shell can be several times too narrow."]}, "run_times": {"this_property": ["HSE06 single point with band energies (8 atoms, 49 k-points, bands at 4 k-points, spin-polarised): 39 s on 16 vCPUs (AMD EPYC).", "r²SCAN single point with independent-particle optics, 2 runs (8 atoms, 200 k-points, spin-polarised): 31 s (1 k-point for the optics, 23 empty bands) and 18 min (45 empty bands) on 4 vCPUs (AMD EPYC).", "Together these used 85 vCPU-minutes."]}}